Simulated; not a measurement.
{"molecule": "SiCl(NH2)3", "what": "The cross section and rate for the ionisation of triaminochlorosilane by electrons, with its polarisability, in the gas", "formula": "H6ClN3Si", "ligands": {"NH2": "amido"}, "about": "Each species is calculated as one molecule in vacuum, in its lowest form found. Molecules are chosen to fill series, and some have never been made.", "series": ["The ions of MCl(NH2)3, in the gas", "The ions of Si(NH2)3X, in the gas", "The ions of SiClX3, in the gas", "The ions of SiCl₄₋ₙ(NH2)ₙ, in the gas", "The ions of SiCl(NH2)ₙ, in the gas"], "method": {"structure": "The lowest form found of the neutral, a singlet, from starts that the learned potential OrbMol-v2 proposed. It was relaxed in ωB97X-D3(BJ), in PySCF.", "cross_section": "The binary-encounter-Bethe (BEB) model of Kim and Rudd (Phys. Rev. A 50, 3954), a formula with no fitted constant, on the binding and kinetic energies of Hartree–Fock orbitals from PySCF 2.15.1. Those are in def2-TZVP. The level with the largest share (100%) of the orbital that ωB97X-D3(BJ)'s ion lacks is moved to ωB97M-V's vertical ionisation energy, as is any that lies above that, and the others keep Hartree–Fock's energies, which are often too deep. The rates depend strongly on those levels, so they're rougher than the peak. It's the total over all the ions that a collision gives, but leaves out excitation followed by autoionisation. Orbitals of like energies are listed together. Atoms beyond Ne have that basis uncontracted, and SBKJC core potentials, after Huo and Kim (Chem. Phys. Lett. 319, 576). Ionisation from those cores is left out.", "on_G₀W₀'s_levels": "The same sum, on ωB97X-D3(BJ)'s orbitals in that basis, with their binding energies from PySCF's G₀W₀ (density-fitted, by analytic continuation), and with no level moved. Each estimates a band of the photoelectron spectrum, without spin–orbit coupling, though beyond about 20 eV a real band often breaks up into satellites. Levels that DFT puts deeper than 40 eV only keep DFT's energies, and are marked so. A level's make-up is Löwdin's, in the free atoms' orbitals.", "dipole_and_polarisability": "ωB97M-V without its VV10 term, in PySCF, with all electrons in x2c-TZVPPall and diffuse functions. The polarisability is the electronic part alone, from the dipole in small static fields."}, "checks_against_measurements": ["On 13 measured peak cross sections of main-group molecules (etchants, CO2 and halides of Si, Ga, Ge and Sn), BEB on Hartree–Fock's levels is off by a mean of 1.54 Å² (20.6%), and it misses the limits that were set beforehand (20% in values, 50% in their differences, and 85% of those with the right sign). Its mean signed error is -9.8%, and its largest is 3.71 Å². Its differences between related molecules are 38% off, and 10 of the 11 that are clearly not zero have the right sign. On those 13, BEB on G₀W₀'s levels is off by 22.7%, and misses the limits too. On 7 more (alcohols, oxides of nitrogen and C2H2), which are too few to judge, the two are off by 12.5% and 20.6%, or 16.1% and 19.5% with a rough value for SiMe4.", "The rates, and the cross sections away from the peak, aren't checked.", "On 240 measured photoelectron bands up to 20 eV, of 50 small closed-shell molecules with no metal (matched in order), G₀W₀ is off by a mean of 0.24 eV (1.6%) and at most 1.0 eV, which passes the limit of 3% that was set beforehand. On 58 measured first bands of closed shells, many with heavy atoms, G₀W₀ is off by a mean of 0.15 eV (1.3%) and at most 0.5 eV, which passes the limit of 3% that was set beforehand. Radicals' aren't checked.", "On 16 measured polarisabilities (of hydrides, halides, three metallocenes and OsO4), ωB97M-V is off by a mean of 0.31 Å³ (3.6%), which passes the limit of 6% that was set beforehand, as do its trends. It had no case like this one, so this counts as unchecked."], "vertical_ionisation_energy_eV": {"ωB97M-V": 9.58, "PBE0-D3(BJ)": 9.21, "r²SCAN-D4": 8.94, "B2GP-PLYP-D3(BJ)": 9.49, "CCSD(T)": 9.65}, "Hartree–Fock_orbitals_[binding_eV,kinetic_eV,electrons]": [[10.7, 42.5, 2, "moved to the ionisation energy"], [11.2, 38.1, 2], [11.9, 36.1, 2], [12.2, 25.0, 2], [12.6, 28.7, 2], [14.3, 26.4, 2], [15.5, 38.8, 2], [16.0, 38.6, 2], [17.7, 35.1, 2], [18.2, 33.6, 4], [19.5, 28.9, 2], [29.0, 17.2, 2], [30.5, 49.8, 4], [31.7, 42.5, 2], [422.6, 601.8, 6]], "BEB_cross_section_Å²": {"10 eV": 0.05, "12 eV": 0.38, "15 eV": 1.76, "20 eV": 4.51, "30 eV": 8.76, "50 eV": 12.4, "70 eV": 13.3, "100 eV": 13.0, "200 eV": 10.4, "500 eV": 6.08, "1000 eV": 3.68}, "its_peak": {"eV": 76, "Å²": 13.3}, "BEB_rate_coefficient_for_Maxwellian_electrons_m³_per_s": {"kT = 2 eV": {"value": 2.8e-16, "with_the_methods'_highest_and_lowest_ionisation_energies": [2.7e-16, 3.4e-16]}, "kT = 3 eV": {"value": 2.4e-15, "with_the_methods'_highest_and_lowest_ionisation_energies": [2.4e-15, 2.7e-15]}, "kT = 5 eV": {"value": 1.6e-14, "with_the_methods'_highest_and_lowest_ionisation_energies": [1.6e-14, 1.7e-14]}, "kT = 10 eV": {"value": 8.8e-14, "with_the_methods'_highest_and_lowest_ionisation_energies": [8.8e-14, 9.1e-14]}}, "on_G₀W₀'s_levels": {"G₀W₀_levels_[binding_eV,kinetic_eV,electrons,make-up]": [[9.8, 43.7, 2, "95% N 2p"], [10.3, 39.6, 2, "81% N 2p"], [10.9, 37.8, 2, "80% N 2p"], [11.6, 25.4, 2, "90% Cl 3p"], [11.8, 27.8, 2, "73% Cl 3p"], [13.5, 26.8, 2, "62% Cl 3p"], [14.5, 39.3, 2, "71% N 2p"], [14.9, 39.3, 2, "70% N 2p"], [16.7, 35.8, 2, "65% N 2p, 30% H 1s"], [17.2, 34.0, 4, "64% N 2p, 28% H 1s"], [18.1, 28.7, 2, "59% N 2p"], [24.7, 18.8, 2, "77% Cl 3s"], [26.6, 50.6, 4, "62% N 2s, 26% H 1s"], [27.5, 41.5, 2, "54% N 2s, 23% H 1s"], [391.4, 601.3, 6, "100% N 1s", "DFT's"]], "BEB_cross_section_Å²": {"10 eV": 0.0268, "12 eV": 0.61, "15 eV": 2.3, "20 eV": 5.51, "30 eV": 10.2, "50 eV": 14.0, "70 eV": 14.8, "100 eV": 14.4, "200 eV": 11.3, "500 eV": 6.61, "1000 eV": 3.99}, "its_peak": {"eV": 73, "Å²": 14.8}, "BEB_rate_coefficient_for_Maxwellian_electrons_m³_per_s": {"kT = 2 eV": 3.6e-16, "kT = 3 eV": 3e-15, "kT = 5 eV": 2e-14, "kT = 10 eV": 1e-13}, "agreement": "Its first level, at 9.76 eV, is 2% above ωB97M-V's vertical ionisation energy. Its peak is 11% above that on Hartree–Fock's levels, and its rate at kT = 3 eV is 27% above theirs."}, "in_ωB97M-V": {"dipole_moment_D": 2.39, "mean_polarisability_Å³": 9.62}, "atoms_in_ωB97X-D3(BJ)_Å": "Si 0.000 0.000 0.000; Cl -1.521 1.399 0.162; N 0.477 -0.829 1.405; H -0.110 -1.550 1.790; H 1.020 -0.357 2.110; N -0.685 -1.186 -1.020; H -1.361 -0.933 -1.721; H -0.168 -2.015 -1.265; N 1.345 0.952 -0.448; H 1.224 1.789 -0.993; H 2.251 0.533 -0.584", "run_times": ["ωB97X-D3(BJ) relaxations of a neutral species, with its vibrations, and its single points in four functionals and with spin–orbit coupling, and its ions at that structure, its Hartree–Fock orbitals and its dipole in small fields, in PySCF (11 atoms): 489 s on 4 vCPUs (Intel Xeon).", "ωB97X-D3(BJ) single points of a neutral and its cation, with the neutral's Hartree–Fock orbitals and G0W0 levels, in PySCF (11 atoms): 56 s on 4 vCPUs (Intel Xeon)."]}